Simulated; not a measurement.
{"formula": "AgAlS2", "space_group": "Pna2_1", "property": "second-order optical susceptibility", "method": {"name": "r²SCAN perturbation theory to third order, for the electrons at low frequency with the ions held", "program": "The DFT code, with our own scripts for the figures over directions", "known_error": "In our tests on 17 crystals with gaps over 1.5 eV in r²SCAN, a main entry was typically 15% from the one measured with infrared light and at worst 3 times it, in NaNO₂, and small entries were far rougher."}, "notes": ["The response has local fields but no excitons, and keeps r²SCAN's own gap, which is about 2.7 eV on its k-mesh, though a mesh can miss the band edges.", "d is half of χ⁽²⁾, in Voigt's notation with x, y and z along a, b and c. Symmetry, and Kleinman's at low frequency, gives the entries that aren't listed, and all change sign in the inverted crystal.", "A powder's d is Kurtz and Perry's root mean square over orientations, which ignores phase matching. The largest d is a size, without its sign.", "The remaining notes are on the crystal's structure and ground state.", "r²SCAN puts Cu's and Ag's filled d levels too high, so such a compound's gap is typically 0.6 to 1.1 eV too narrow, and can close."], "values": {"powder_d_pm_per_V": 2.09, "largest_d_with_pump_and_harmonic_polarised_alike_pm_per_V": 4.59, "light_polarised_for_that_d": "along c", "d_pm_per_V": {"d33": -4.59, "d32": 1.76, "d31": 1.29}, "refractive_indices_for_light_polarised": {"along a": 2.255, "along b": 2.293, "along c": 2.308}, "miller_ratio_pm_per_V": 0.028}, "measured": ["Measured on AgAlS2 (chalcopyrite, I-42d): refractive index 2.3."], "structure": {"cell": {"a": 6.596, "b": 8.007, "c": 6.456}, "sites": [["Ag", "4a", 0.0853, 0.1262, 0], ["Al", "4a", 0.0702, 0.6255, 0.008], ["S", "4a", 0.0564, 0.6054, 0.6584], ["S", "4a", 0.1012, 0.1437, 0.6075]], "relaxed_in": "r²SCAN", "starting_structure": "a guess, made by putting other elements into another crystal's structure, and relaxing or resizing it with learned potentials"}, "ground_state": {"method": "r²SCAN", "program": "dft", "energy_above_hull_meV_per_atom": 0, "magnetic_order": "none"}, "notes_on_the_results": {"notes": ["Miller's ratio is the powder's d over the cube of the mean linear susceptibility. The run bounds its own numerical error at 0.01 pm/V in an entry of d."]}, "run_times": {"this_property": ["r²SCAN DFPT Raman tensors and χ⁽²⁾ with their ground state (16 atoms, 48 k-points, 180-point k-mesh for the density and further k-points of its own for the field's response): 2.2 min on 16 vCPUs (AMD EPYC)."]}}